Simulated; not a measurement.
{"formula": "RbGaS2", "space_group": "C2/c", "property": "refractive index and optical absorption", "method": {"name": "r²SCAN+rVV10 by independent particles, moved to HSE06's gap, without excitons, local fields, phonons or spin–orbit coupling", "program": "dft", "known_error": "In our tests on 54 crystals with direct gaps over 1.2 eV, it missed the refractive index measured below the gap by 3% on average, while Abbe numbers were about a quarter too high, and absorption near the edge was often only half the measured."}, "notes": ["The onsets share the error of HSE06's gap. In our tests on 150 semiconductors to which it gave 1 to 4 eV, HSE06 missed the measured gap by 0.3 eV on average, and was up to about 1 eV too narrow in ionic ones.", "The remaining notes are on the crystal's structure and ground state.", "The gap in r²SCAN+rVV10 is typically 20 to 30% too narrow, by our tests."], "caution": "The crystal's structure or ground state is in some doubt; see the notes after the results.", "structure": {"cell": {"a": 10.458, "b": 10.457, "c": 15.39, "beta": 99.79}, "sites": [["Rb", "8f", 0.0366, 0.1872, 0.394], ["Rb", "8f", 0.2142, 0.4381, 0.106], ["Ga", "8f", 0.1029, 0.1891, 0.6673], ["Ga", "8f", 0.1441, 0.436, 0.833], ["S", "4e", 0, 0.4325, 0.25], ["S", "4e", 0, 0.9425, 0.25], ["S", "8f", 0.0433, 0.3126, 0.9248], ["S", "8f", 0.2072, 0.0628, 0.5785], ["S", "8f", 0.2449, 0.1876, 0.2496]], "relaxed_in": "r²SCAN+rVV10", "starting_structure": "a measured one from the Crystallography Open Database"}, "values": {"refractive_index_at_long_wavelengths": 2.05, "electronic_permittivity": 4.21, "refractive_index_at_589_nm": 2.12, "refractive_index_at_589_nm_by_polarisation": {"perpendicular to the ab plane": 2.11, "along b": 2.13, "along a": 2.13}, "birefringence_at_long_wavelengths": 0.013, "birefringence_at_589_nm": 0.019, "abbe_number": 22, "onset_of_direct_absorption_at_1_per_μm_eV": 4.02, "onset_above_band_gap_eV": 0.17, "onset_of_direct_absorption_at_10_per_μm_eV": 4.54, "direct_absorption_at_589_nm_per_μm": 0, "efficiency_of_an_ideal_solar_cell_0.5_μm_thick_by_direct_absorption_percent": 0.0}, "ground_state": {"method": "r²SCAN+rVV10", "program": "dft", "energy_above_hull_meV_per_atom": 0, "magnetic_order": "none"}, "notes_on_the_results": {"notes": ["Every transition is moved up by 0.67 eV, which makes the least direct gap 3.85 eV, as in HSE06. That is also its band gap.", "The transition across r²SCAN+rVV10's least direct gap, at Γ, is forbidden or nearly so: its Kane energy 2|p|²/m is under 0.01 eV. The first transition at that point whose mean Kane energy is 1 eV or more lies 0.13 eV higher.", "Some polarisation reaches 1 per μm at 4.00 eV, and at 4.31 eV all of them do, a spread of 0.31 eV. The first polarisation lies along a and the last perpendicular to the ab plane, 90° apart.", "Up to 11 eV, the mean ε₂, smoothed by 0.1 eV, has a peak of 8.0 at 8.0 eV.", "The remaining notes are on the crystal's structure and ground state.", "Learned potentials relaxed some other structures of this formula and put them higher, and DFT didn't calculate them, so one may still be lower."]}, "run_times": {"this_property": ["HSE06 single point with band energies (32 atoms, 9 k-points, bands at 5 k-points): 30 s on 32 vCPUs (AMD EPYC).", "r²SCAN+rVV10 single point with independent-particle optics (32 atoms, 24 k-points, 12-point k-mesh for the optics, 285 bands, k·p interpolation between the k-points): 68 s on 16 vCPUs (AMD EPYC).", "r²SCAN+rVV10 single point with independent-particle optics (32 atoms, 24 k-points, 1 k-point for the optics, 65 empty bands): 37 s on 16 vCPUs (AMD EPYC).", "Together these used 44 vCPU-minutes."]}}